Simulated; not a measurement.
{"material": "TiNi3", "space_group": "P6_3/mmc (194)", "method": "Plane-wave PAW DFT in our DFT code, on a perfect, fully ordered crystal, which may really be disordered, or stable only at another pressure or temperature. The main method, r²SCAN, relaxed it at 0 K within its space group, and searched its primitive cell for a lower electronic or magnetic state. Its Fermi surface is in r²SCAN, PBEsol, LAK (the meta-GGA of Lebeda, Aschebrock and Kümmel) and HSE06, all from that structure and any moments, with no further search. Spin–orbit coupling is left out unless it's named. The interpolated bands were cut into sheets at a row of energies, for a thermal mean at 295 K, and Chambers's formula was summed over the electrons' semiclassical orbits on them, without magnetic breakdown. Except in any section on phonons, the scattering isn't calculated. Every state is assumed to have either the same mean free path λ or the same relaxation time, whose size then cancels from the weak-field Hall coefficient.", "definitions": "The Hall tensor R is that of E = (R B) × J, and is negative for electrons. Its mean is a third of its trace. The Hall density is 1/|eR|, from that mean, and counts the carriers only for a single round pocket. ρλ is the resistivity times an equal path, and its mean is that of the mean conductivity. The Hall mobility is the size of the mean R over the mean resistivity, so in an anisotropic metal it mixes directions. It's left out where the anisotropy is extreme, or puts it above the mobility for every choice of axes. The ballistic conductance is per area of the named plane. x lies along a, y in the plane of a and b, and z at right angles to both.", "tests": "Our tests, as shares of a Hall tensor's largest component (or of 0.5e-10 m³/C, if that is more), for assumed scattering: in the main method, finer meshes and sheets moved about 4,000 metals' tensors at 0 K by a median 0.3%, about one in 100 by over 10%, and the worst by 56%. Our own sum over the triangles stands in for the orbits where the usual sheets failed, where ρλ differs over tenfold between directions, or where the tensors at 0 and 295 K lie very far apart. In PBEsol, VASP with BoltzTraP2 repeated 131 cells of up to 8 atoms within a median 2.5% for equal paths and 5% for equal times, though a tenth were over about 20% off, and the worst 73%. The finer settings moved the mean transverse magnetoresistance at 100 T nm by a median 0.3% of itself and up to 20%, where it's over 0.001%. HSE06's k-mesh is twice as coarse as the others', and neither it nor the phonons' meshes were tested.", "lab_check": "Our Hall coefficients missed their lab check, which was fixed beforehand for equal paths. In 15 nonmagnetic compounds at room temperature, two of them silicides and none an aluminide, the main method's differed from the measured ones by a median 59%, with one sign wrong, and 5 of 14 elements' signs were wrong too. For equal times the compounds' differed by 57%, with no sign wrong. With the phonons' own scattering they differed by 39%, with no sign wrong, in the 14 that gave a value. Most of the measurements are of films or were read off figures, and three doubtful ones were left out. Other studies of three of our worst misses, which we looked for only afterwards, differ from those used by up to tenfold and lie nearer to ours, so these figures may overstate our errors up to twofold.", "series": ["The Ni–Ti system: Hall coefficients", "Crystals in P6_3/mmc with 2+2 Ti and 6+6 X in the primitive cell: Hall coefficients"], "doubts": ["Some of these results are doubtful; see the notes after them."], "with_the_phonons'_scattering": "Its phonons weren't calculated, so its stability is unchecked too.", "Hall_coefficient_at_295_K_for_assumed_scattering_1e-10_m3_C": {"r²SCAN": {"equal_mean_free_paths": {"field along a": -6.67, "field along c": 26.5, "mean": 4.38}, "equal_relaxation_times": {"field along a": 21.9, "field along c": 59.7, "mean": 34.5}}, "PBEsol": {"equal_mean_free_paths": {"field along a": -5.73, "field along c": 24.0, "mean": 4.18}, "equal_relaxation_times": {"field along a": 21.4, "field along c": 54.9, "mean": 32.6}}, "LAK": {"equal_mean_free_paths": {"field along a": -8.41, "field along c": 36.0, "mean": 6.38}, "equal_relaxation_times": {"field along a": 30.1, "field along c": 81.1, "mean": 47.1}}, "HSE06": {"equal_mean_free_paths": {"field along a": -6.61, "field along c": 19.5, "mean": 2.1}, "equal_relaxation_times": {"field along a": 12.6, "field along c": 41.2, "mean": 22.2}}}, "its_mean_for_equal_paths": {"sign": "All 4 methods with a value have it positive, though they share that assumption.", "range_across_methods_1e-10_m3_C": 4.28, "as_percent_of_their_mean_size": 100.0}, "from_that_mean": {"r²SCAN": {"sign": "as of holes", "Hall_density_1e22_per_cm3": 1.42, "Hall_density_per_atom": 0.162, "Hall_mobility_for_each_nm_of_path_cm2_V_s": 0.907}, "PBEsol": {"sign": "as of holes", "Hall_density_1e22_per_cm3": 1.49, "Hall_density_per_atom": 0.17, "Hall_mobility_for_each_nm_of_path_cm2_V_s": 0.906}, "LAK": {"sign": "as of holes", "Hall_density_1e22_per_cm3": 0.978, "Hall_density_per_atom": 0.111, "Hall_mobility_for_each_nm_of_path_cm2_V_s": 1.12}, "HSE06": {"sign": "as of holes", "Hall_density_1e22_per_cm3": 2.96, "Hall_density_per_atom": 0.337, "Hall_mobility_for_each_nm_of_path_cm2_V_s": 0.52}}, "by_band_in_r²SCAN_for_equal_paths": {"about": "The bands near the Fermi level, upwards in energy, but for those with next to no part. Two that a screw axis sticks together on a face of the zone count as one.", "bands": [{"percent_of_the_conductivity": 50.0, "part_of_the_mean_Hall_coefficient_1e-10_m3_C": 18.7}, {"percent_of_the_conductivity": 50.0, "part_of_the_mean_Hall_coefficient_1e-10_m3_C": -14.3}]}, "magnetoresistance": {"about": "The rise of the resistivity in a field, in % and to no finer than 0.001, for equal paths. It depends only on the field times the path. A mean is over fields and currents along x, y and z. These values have no lab check.", "transverse_mean": {"r²SCAN": {"100 T nm": 0.82, "1000 T nm": 44.0}, "PBEsol": {"100 T nm": 0.81, "1000 T nm": 42.0}, "LAK": {"100 T nm": 0.92, "1000 T nm": 51.0}, "HSE06": {"100 T nm": 0.64, "1000 T nm": 35.0}}, "longitudinal_mean": {"r²SCAN": {"100 T nm": 0.12, "1000 T nm": 3.0}, "PBEsol": {"100 T nm": 0.13, "1000 T nm": 3.2}, "LAK": {"100 T nm": 0.12, "1000 T nm": 2.9}, "HSE06": {"100 T nm": 0.086, "1000 T nm": 2.4}}, "in_r²SCAN_at_100_T_nm": {"field along x": {"current along x": 0.17, "current along y": 0.8, "current along z": 0.97}, "field along y": {"current along x": 0.8, "current along y": 0.17, "current along z": 0.97}, "field along z": {"current along x": 0.7, "current along y": 0.69, "current along z": 0.021}}}, "Fermi_surface": {"r²SCAN": {"rho_lambda_1e-16_ohm_m2": {"along a": 62.0, "along c": 33.5, "mean": 48.3}, "mean_speed_1e5_m_s": 3.83, "ballistic_conductance_1e15_S_m2": {"(0001)": 0.2, "(10-10)": 0.132, "(11-20)": 0.133, "(10-11)": 0.149}}, "PBEsol": {"rho_lambda_1e-16_ohm_m2": {"along a": 59.8, "along c": 31.7, "mean": 46.1}, "mean_speed_1e5_m_s": 3.74, "ballistic_conductance_1e15_S_m2": {"(0001)": 0.211, "(10-10)": 0.138, "(11-20)": 0.138, "(10-11)": 0.156}}, "LAK": {"rho_lambda_1e-16_ohm_m2": {"along a": 73.6, "along c": 39.4, "mean": 57.1}, "mean_speed_1e5_m_s": 3.66, "ballistic_conductance_1e15_S_m2": {"(0001)": 0.167, "(10-10)": 0.111, "(11-20)": 0.112, "(10-11)": 0.126}}, "HSE06": {"rho_lambda_1e-16_ohm_m2": {"along a": 50.0, "along c": 29.3, "mean": 40.5}, "mean_speed_1e5_m_s": 4.89, "ballistic_conductance_1e15_S_m2": {"(0001)": 0.234, "(10-10)": 0.163, "(11-20)": 0.163, "(10-11)": 0.178}}}, "at_0_K": {"Hall_coefficient_1e-10_m3_C": {"r²SCAN": {"equal_mean_free_paths": {"field along a": -7.0, "field along c": 23.9, "mean": 3.29}, "equal_relaxation_times": {"field along a": 22.3, "field along c": 60.3, "mean": 35.0}}, "PBEsol": {"equal_mean_free_paths": {"field along a": -6.19, "field along c": 21.0, "mean": 2.89}, "equal_relaxation_times": {"field along a": 21.6, "field along c": 55.5, "mean": 32.9}}, "LAK": {"equal_mean_free_paths": {"field along a": -9.63, "field along c": 33.3, "mean": 4.69}, "equal_relaxation_times": {"field along a": 30.7, "field along c": 83.0, "mean": 48.2}}, "HSE06": {"equal_mean_free_paths": {"field along a": -7.07, "field along c": 19.0, "mean": 1.62}, "equal_relaxation_times": {"field along a": 12.5, "field along c": 41.2, "mean": 22.1}}}, "largest_change_of_a_component_with_finer_meshes_and_sheets_in_r²SCAN": {"equal_mean_free_paths": {"1e-10_m3_C": 0.031, "percent_of_the_largest_component": 0.1}, "equal_relaxation_times": {"1e-10_m3_C": 0.072, "percent_of_the_largest_component": 0.1}}}, "copper_calculated_likewise": {"Hall_coefficient_at_295_K_1e-10_m3_C": {"with_the_phonons'_scattering": {"r²SCAN": -0.399, "PBEsol": -0.389, "RPBE": -0.477}, "equal_mean_free_paths": {"r²SCAN": -0.357, "PBEsol": -0.358, "LAK": -0.35, "HSE06": -0.375}, "equal_relaxation_times": {"r²SCAN": -0.452, "PBEsol": -0.453, "LAK": -0.444, "HSE06": -0.472}}, "transverse_magnetoresistance_at_100_T_nm_percent": {"r²SCAN": 0.027, "PBEsol": 0.027, "LAK": 0.027, "HSE06": 0.028}}, "structure_in_r²SCAN": {"conventional_cell": {"lengths_A": [5.0519, 5.0519, 8.2384], "angles_deg": [90.0, 90.0, 120.0]}, "primitive_vectors_A": [[5.0519, 0.0, 0.0], [-2.526, 4.3751, 0.0], [0.0, 0.0, 8.2384]], "fractional_sites": [["Ti", 0.0, 0.0, 0.0], ["Ti", 0.0, 0.0, 0.5], ["Ti", 0.3333, 0.6667, 0.25], ["Ti", 0.6667, 0.3333, 0.75], ["Ni", 0.5, 0.0, 0.0], ["Ni", 0.0, 0.5, 0.0], ["Ni", 0.5, 0.5, 0.0], ["Ni", 0.5, 0.0, 0.5], ["Ni", 0.0, 0.5, 0.5], ["Ni", 0.5, 0.5, 0.5], ["Ni", 0.8278, 0.6556, 0.25], ["Ni", 0.3444, 0.1722, 0.25], ["Ni", 0.8278, 0.1722, 0.25], ["Ni", 0.1722, 0.3444, 0.75], ["Ni", 0.6556, 0.8278, 0.75], ["Ni", 0.1722, 0.8278, 0.75]]}, "notes_on_the_results": {"doubts": ["For a field along at least one axis, the Hall coefficient's sign depends on the scattering.", "In r²SCAN its bands' parts of the mean Hall coefficient for equal paths nearly cancel, so unequal scattering could change even its sign."]}, "run_times": ["r²SCAN relaxation of the crystal, with a search for lower electronic states, in our DFT code (16 atoms): 221 s on 32 vCPUs (AMD EPYC 9755).", "r²SCAN Fermi sheets at 295 K, with their orbits in a magnetic field, in our DFT code (16 atoms): 38 s on 16 vCPUs (AMD EPYC).", "r²SCAN Fermi sheets at 0 K, with their orbits in a magnetic field, in our DFT code, 2 runs (16 atoms): 35 to 39 s each on 16 vCPUs (AMD EPYC, AMD EPYC 9755).", "PBEsol Fermi sheets at 295 K, with their orbits in a magnetic field, in our DFT code (16 atoms): 32 s on 16 vCPUs (AMD EPYC 9755).", "PBEsol Fermi sheets at 0 K, with their orbits in a magnetic field, in our DFT code (16 atoms): 12 s on 16 vCPUs (AMD EPYC).", "LAK Fermi sheets at 295 K, with their orbits in a magnetic field, in our DFT code (16 atoms): 35 s on 16 vCPUs (AMD EPYC 9R45).", "LAK Fermi sheets at 0 K, with their orbits in a magnetic field, in our DFT code (16 atoms): 29 s on 16 vCPUs (AMD EPYC).", "HSE06 Fermi sheets at 295 K, with their orbits in a magnetic field, in our DFT code (16 atoms): 206 s on 16 vCPUs (AMD EPYC 9755).", "HSE06 Fermi sheets at 0 K, with their orbits in a magnetic field, in our DFT code (16 atoms): 173 s on 16 vCPUs (Intel Xeon)."]}